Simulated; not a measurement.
{"formula": "ScAgSb2", "space_group": "P4/nmm", "property": "orbital make-up of the electronic states", "method": {"name": "r²SCAN, with Löwdin's projections of the states", "program": "our DFT code", "known_error": "In our tests on 61 crystals, our DFT code and VASP agreed within 0.05 eV on a centre and 1 point on a share nine times in ten, but another choice of orbitals often changes a share by 10 to 60% of itself, and typically moves a centre by 0.1 eV, or by 0.3 for an early metal's d and 0.7 for a metal's p."}, "notes": ["Our DFT code projects the states on free atoms' orbitals, made orthogonal by Löwdin's method, and our own script averages over energy, so counts and shares are approximate.", "A shell's centre is the mean energy of the middle 80% of its filled states, over all its element's atoms, and its marks are the means around their 10% and 90% points. Its count includes its share of the bonds, so a formally empty shell has one too.", "Energies are from the Fermi level, and states are counted down to −12 eV, or −17 for Sc 3d, Sb 5s and Sb 5p. A shell may have gaps between its marks, so its centre is a mean and needn't be a level. Weight in a distant band can pull a mark far out, and the centre too.", "Densities of states are of both spins, and are converged to about 5%, except beside narrow peaks and in dips. Those at the Fermi level are averaged over about 0.1 eV, so beside a steep edge they take in its tail.", "The rest of the states lies in shells that aren't named, such as most elements' outer s, or in no orbital, as between the atoms. Most metals' empty p shells aren't projected on, so their neighbours' counts and shares take in part of that weight.", "The d shell of Sc is wide enough to take in part of the neighbours' states, so its weight in the filled states and at the Fermi level can be too high.", "These states are calculated without spin–orbit coupling, which would split Sb 5p."], "values": {"filled_shells": {"Sc 3d": {"electrons_per_atom": 1.9, "centre_eV": -1.97, "lower_mark_eV": -6.4, "upper_mark_eV": -0.5}, "Ag 4d": {"electrons_per_atom": 9.8, "centre_eV": -4.92, "lower_mark_eV": -5.8, "upper_mark_eV": -3.6}, "Sb 5s": {"electrons_per_atom": 1.7, "centre_eV": -9.46, "lower_mark_eV": -11.7, "upper_mark_eV": -4.2}, "Sb 5p": {"electrons_per_atom": 3.7, "centre_eV": -3.11, "lower_mark_eV": -6.7, "upper_mark_eV": -0.7}}, "states_at_the_fermi_level_per_eV_per_atom": 0.3, "mean_states_per_eV_per_atom_in_ranges_from_the_fermi_level": {"−1.5 to 0 eV": 0.51, "−0.3 to 0 eV": 0.35, "0 to 0.3 eV": 0.21, "0 to 1.5 eV": 0.36}, "shares_at_the_fermi_level_percent": {"Sb 5p": 59, "Sc 3d": 26, "Sb 5s": 5, "Ag 4d": 4, "the rest": 6}, "states_at_the_fermi_level_per_eV_per_atom_of_its_element": {"Sc 3d": 0.3, "Ag 4d": 0.053, "Sb 5s": 0.028, "Sb 5p": 0.35}}, "structure": {"origin_choice": 2, "cell": {"a": 4.181, "c": 10.442}, "sites": [["Sc", "2c", 0.25, 0.25, 0.2723], ["Ag", "2a", 0.75, 0.25, 0], ["Sb", "2b", 0.75, 0.25, 0.5], ["Sb", "2c", 0.25, 0.25, 0.8089]], "relaxed_in": "r²SCAN", "starting_structure": "a calculated one from the Alexandria database"}, "ground_state": {"method": "r²SCAN", "program": "our DFT code", "energy_above_hull_meV_per_atom": 62, "magnetic_order": "none"}, "notes_on_the_results": {"notes": ["Within 1.5 eV of the Fermi level the density of states, per eV and atom and averaged over about 0.1 eV, is highest (0.88) at the upper end of that range. Within 1.5 eV of the Fermi level it is lowest (0.14) at +0.40 eV."]}, "run_times": {"this_property": ["Our DFT code, r²SCAN single point with density of states (8 atoms, 324 k-points, 1,792-point k-mesh for the density of states): 16 s on 16 vCPUs (AMD EPYC)."]}}